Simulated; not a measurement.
{"formula": "Ni3Te2Se4", "space_group": "C2/m", "property": "surface energy and work function", "of": {"face": "(2 0 1)", "terminations": ["Te, with Ni at 0.70 Å beneath it as cut", "Se, with Se at 1.03 Å beneath it as cut"]}, "method": {"name": "r²SCAN on a slab", "program": "dft", "known_error": "In our r²SCAN tests on four faces of Fe and Ni, work functions were 0.25 to 1.0 eV too low, and Fe's mean surface energy matched measurement; other magnets' are untested."}, "notes": ["The slab was started in the crystal's magnetic order, and no other was tried at the face.", "The surface stress is rough: in our test on one face of a metal, it went from 0.8 to 1.9 N/m with the mesh and the thickness.", "The moments are sizes, for each element's outermost atoms, however deep those lie. Each is within a sphere whose radius is about 0.4 of its atom's shortest bond, so a change in that bond at the face changes the value by that alone.", "The cut breaks 7.5 Ni–Se (2.44 to 2.52 Å) and 5.0 Te–Se (2.84 Å) bonds per nm², for the two new faces together.", "The slab's two sides differ, so its energy and stress are their means, and any pair of numbers is in the order of the terminations.", "The slab is bare and stoichiometric. A learned potential (PET-OMat) chose its cut and starting positions, from which r²SCAN relaxed it, with its middle held. A reconstruction may have been missed, and no other thickness was tried.", "The values leave out spin–orbit coupling.", "The remaining notes are on the crystal's structure and ground state.", "Without a U, r²SCAN can turn an insulating sulfide or selenide with moments into a metal, as r²SCAN did GaV₄S₈ in our tests, though most such metals had no gap in HSE06 either.", "r²SCAN can give a metal moments that are too large, or that the real one lacks, and can choose the wrong order."], "caution": "Some of these results are doubtful; see the notes after them.", "values": {"mean_surface_energy_J_per_m2": 0.35, "work_function_eV": [4.98, 5.18], "mean_tensile_surface_stress_averaged_over_directions_N_per_m": 1.6, "outer_atoms_move_out_from_slab_middle_A": [{"Te": -0.17}, {"Se": -0.22}], "moment_within_spheres_of_topmost_atoms_μB": [{"Ni": 0.1}, {"Ni": 0.22}], "their_moment_within_spheres_in_the_crystal_μB": [{"Ni": 0.53}, {"Ni": 0.53}]}, "structure": {"cell": {"a": 18.99, "b": 3.717, "c": 4.999, "beta": 89.78}, "sites": [["Ni", "2a", 0, 0, 0], ["Ni", "4i", 0.3468, 0, 0.4716], ["Te", "4i", 0.2117, 0, 0.2526], ["Se", "4i", 0.1185, 0, 0.8097], ["Se", "4i", 0.4609, 0, 0.695]], "relaxed_in": "r²SCAN", "starting_structure": "a calculated one from the Open Quantum Materials Database", "slab": {"atoms": 54, "thickness_A": 13.3, "surface_cell": {"a": 3.72, "b": 21.43, "gamma": 90.0}}}, "ground_state": {"method": "r²SCAN", "program": "dft", "energy_above_hull_meV_per_atom": 24, "magnetic_order": "antiferromagnetic"}, "notes_on_the_results": {"notes": ["The atoms of so soft a crystal can stay where the learned potential left them, with forces under the limit, so the outer atoms' moves are unsure.", "Another cut of this face gives 0.38 J/m², as the mean of its two sides.", "Another cut of this face, which the learned potential puts about as low or lower, wasn't calculated to the end or failed a check."]}, "run_times": {"this_property": ["The learned potential PET-OMat, first guess at the structure, which DFT may not use (18 atoms): 11 s on 4 vCPUs (AMD EPYC).", "The learned potential PET-OMat, screening and relaxations of candidate slabs, 3 runs (at most 96 atoms): from 53 s (1 face) to 5.7 min (13 faces) on 16 vCPUs, summing to 7.5 min.", "r²SCAN relaxation in a fixed cell, 6 runs (spin-polarised, cell with vacuum): from 2.3 min (36 atoms, 40 k-points, 5 steps) to 9.6 min (54 atoms, 20 k-points, 7 steps) on 16 vCPUs, summing to 32 min.", "r²SCAN single point, 10 runs (spin-polarised): from 80 s (18 atoms, 675 k-points) to 21 min (54 atoms, 45 k-points, cell with vacuum) on 16 vCPUs, summing to 50 min.", "Together these used 24 vCPU-hours.", "These runs were for 6 cuts of its faces together."]}}